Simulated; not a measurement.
{"material": "amorphous Al₇₉Ba₂₁ oxide", "nominal_atomic_percent": {"Al": 32.99, "Ba": 8.77, "O": 58.25}, "how_its_cells_were_made": "The learned potential PET-MAD-S 1.6 cooled 6 melts of about 102 atoms (starting temperature 3500 to 3900 K) at 76 to 86 K/ps, with its pressure corrected to DFT's, to 45% of their starting temperature, and then to 300 K in a few ps. VASP, in r²SCAN+rVV10 without spin, then relaxed each glass's atoms and volume at 0 K. Springs kept the hot anions from pairing. So fast a quench leaves more disorder than a real glass has, and the composition may really crystallise or unmix.", "cell": "Number 4 of 6. One cell's values scatter about the glass's.", "atoms_in_the_cell": {"Al": 34, "Ba": 9, "O": 60}, "structure": {"method": "A learned potential's quench, last relaxed in r²SCAN+rVV10 by our DFT code.", "cubic_cell_side_angstrom": 11.243, "positions_angstrom": {"Al": [[4.26, 0.13, 6.5], [0.58, 9.2, 5.77], [4.71, 0.53, 1.0], [7.45, 11.03, 10.79], [7.16, 0.68, 5.41], [8.58, 1.85, 3.13], [5.89, 10.7, 8.61], [0.62, 3.64, 0.4], [7.58, 3.85, 0.73], [9.52, 5.16, 6.9], [1.55, 0.74, 5.27], [5.64, 5.7, 0.72], [4.01, 3.42, 0.02], [4.34, 6.08, 8.85], [9.97, 7.32, 4.33], [4.31, 9.12, 2.32], [3.29, 0.92, 9.55], [10.61, 5.29, 2.56], [7.74, 5.68, 3.36], [6.36, 7.98, 7.92], [6.41, 5.75, 6.18], [4.95, 6.61, 3.71], [5.88, 9.07, 5.34], [10.35, 10.17, 10.52], [9.93, 2.09, 6.04], [9.73, 3.89, 9.46], [0.38, 0.2, 7.96], [2.94, 8.76, 4.77], [0.27, 4.84, 5.22], [8.88, 1.15, 9.02], [9.83, 1.32, 0.91], [5.45, 8.34, 10.71], [0.17, 2.58, 3.29], [2.63, 6.42, 6.28]], "Ba": [[8.92, 9.52, 7.03], [1.59, 10.95, 1.88], [1.7, 3.61, 8.25], [4.51, 2.38, 3.83], [2.14, 6.59, 1.28], [2.23, 8.87, 9.12], [7.9, 9.59, 2.48], [6.45, 3.28, 8.64], [9.09, 6.99, 10.53]], "O": [[7.85, 4.9, 6.62], [5.7, 1.06, 6.28], [4.3, 10.86, 2.47], [11.19, 3.21, 10.11], [1.7, 0.8, 8.86], [10.4, 6.19, 5.69], [7.94, 7.64, 8.42], [4.98, 7.74, 9.03], [10.12, 5.32, 8.52], [8.69, 1.21, 10.76], [6.26, 7.51, 6.18], [9.21, 4.8, 3.44], [6.21, 9.64, 7.3], [8.31, 7.3, 3.78], [7.1, 1.73, 4.01], [7.21, 0.53, 8.97], [1.78, 7.94, 5.91], [0.52, 9.82, 7.38], [4.18, 8.57, 0.65], [1.63, 10.26, 4.84], [6.48, 7.14, 0.11], [5.85, 3.88, 0.2], [11.24, 2.41, 1.55], [1.83, 4.94, 5.93], [2.81, 6.36, 8.04], [4.21, 9.76, 5.6], [4.29, 5.51, 10.51], [0.53, 4.29, 3.56], [8.62, 0.95, 6.35], [7.2, 5.28, 1.74], [10.55, 3.75, 6.27], [11.07, 6.91, 3.03], [7.13, 10.22, 4.91], [8.36, 4.27, 10.46], [3.02, 1.22, 6.02], [10.33, 8.88, 5.01], [10.13, 11.15, 8.88], [0.12, 8.77, 10.38], [3.52, 0.03, 11.01], [3.92, 2.57, 9.64], [9.3, 0.43, 2.37], [2.32, 3.96, 0.34], [6.15, 9.82, 10.09], [9.19, 2.66, 8.28], [3.79, 6.9, 5.01], [6.42, 0.24, 0.86], [8.7, 9.77, 10.99], [4.19, 2.18, 1.33], [11.02, 0.15, 0.28], [4.54, 5.94, 2.15], [2.8, 8.58, 3.04], [9.98, 2.17, 4.24], [1.49, 1.6, 3.78], [5.31, 5.35, 7.54], [8.56, 2.73, 1.61], [4.23, 11.2, 8.3], [6.2, 5.5, 4.39], [11.07, 5.14, 0.9], [5.47, 8.36, 3.54], [0.21, 1.15, 6.45]]}}, "density": {"method": "The volume that VASP's r²SCAN+rVV10 gave after the learned potential's quench.", "known_error": "It was 4% from the measured density (root mean square) in 45 oxide glasses and dense films.", "g_per_cm3": 3.64}, "thermal_conductivity": {"method": "Calculated by the harmonic theory of Allen and Feldman, in r²SCAN+rVV10 without spin, by our plane-wave PAW DFT code. That relaxed the cell's atoms again at its volume, to 0.003 eV/Å, and found its force constants by perturbation theory, at 500 eV and Γ. They were interpolated to 4×4×4 wavevectors, with the long-ranged forces of the Born charges. A mode's diffusivity sums its couplings to the others by the heat flux, and we gave that sum's delta function a Gaussian's standard deviation of 1.3 meV, which is four spacings of the lower half of the modes. The modes have Bose–Einstein statistics, and the structure is frozen at every temperature. Anharmonicity, the long free paths of sound waves, any electrons' heat and a film's interfaces are left out.", "known_error": "It usually reads low, and it failed its check on films. For about 55 bulk oxide glasses at room temperature, it gave a median 0.8 of the measured value, and 0.65 to 1.1 for eight in ten. About a quarter of those were measured as diffusivities, which we multiplied by our own heat capacities. For 19 oxide and nitride films the median was 0.8 too, but that range was 0.5 to 1.6, and it predicted the changes between one laboratory's films no better than assuming none. In–Zn and In–Ga–Zn oxides read 0.45 to 0.75, and no oxide of Hf or Zr could be checked. Other temperatures are nearly unchecked, and the cold values can be much lower still, as Si₃N₄'s was at 100 K.", "cautions": ["Some of these results are doubtful; see the notes after them."], "at_300_k_w_per_m_k": 0.867, "along_x_y_and_z_at_300_k_w_per_m_k": [0.899, 0.734, 0.966], "by_temperature_w_per_m_k": {"100 K": 0.384, "150 K": 0.566, "200 K": 0.699, "250 K": 0.796, "300 K": 0.867, "400 K": 0.959, "500 K": 1.01, "600 K": 1.05}, "notes_on_the_results": {"cautions": ["In this cell, some interpolated modes away from Γ are imaginary, and are left out."]}}, "dielectric_response": {"method": "Perturbation theory in r²SCAN+rVV10 by our DFT code, on a shifted 2×2×2 mesh, with the ions' part from the harmonic modes at Γ. One soft mode can dominate that part in a cell.", "known_error": "These weren't themselves checked against measurements. In 356 oxide cells both constants were a median 2% above those of a method in VASP, whose static constant erred by about 25% against measured oxides. That one was 1.6 to 1.8 times too high for five of nine films with much La or Zr, and only 0.4 to 0.6 of the four highest measured constants, those of Nb₂O₅, SrTa₂O₆, LaLuO₃ and a bismuth borate.", "electronic_dielectric_constant": 2.81, "static_dielectric_constant": 9.71, "mean_born_charges_e": {"Al": 2.58, "Ba": 2.62, "O": -1.86}}, "run_times": ["r²SCAN+rVV10 relaxation, perturbation theory with a field and Allen–Feldman sums in our DFT code (103 atoms): 520 s on 16 vCPUs (AMD EPYC)."]}